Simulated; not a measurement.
{"formula": "Sc3Ir2Sn3", "space_group": "P-62m", "property": "optical response and colour of a metal", "method": {"name": "r²SCAN", "program": "dft", "known_error": "In our tests on 21 metals, its reflectance near 633 nm missed the measured one by 4 percentage points in the median, but by 19 to 28 in copper, TiN and AuAl₂, and in an earlier test by 38 in VN."}, "notes": ["The spectrum is that of independent particles, without local fields or spin–orbit coupling. The free electrons' damping isn't calculated, but taken as 0.1 eV. The transitions between bands are smeared by 0.1 eV, and their lifetimes, which would smooth peaks and dips, are left out.", "A reflectance is a flat surface's at normal incidence, and the colour is that of its mirror reflection in daylight. They and ε are means over polarisations. The film is free-standing and has that mean ε, and the sunlight is AM1.5G. The sphere is far smaller than the wavelength, and a value for a range is a mean over photon energy. The dip is the lowest clear local minimum from 390 to 750 nm, and its place is only rough.", "The lowest plasmon is taken as the first energy at which ε₁ rises through zero with an ε₂ under 2, or under 5 if that zero is sharp. The strongest peak of energy loss can lie far higher. Over 8 eV ε₁ often grazes zero, so the plasmon can be many eV wide, and another zero could have counted. Its energy hasn't been tested against measurement."], "values": {"unscreened_plasma_energy_of_free_electrons_eV": 3.99, "least_unscreened_plasma_energy_over_polarisations_eV": 3.29, "polarisation_of_plasmon_and_onset": "along c", "lowest_plasmon_eV": 15.14, "interband_onset_eV": null, "reflectance_percent": {"450 nm": 49, "550 nm": 50, "633 nm": 55, "650 nm": 56}, "permittivity_at_633_nm": {"ε1": -2.3, "ε2": 17}, "dip_in_reflectance": {"wavelength_nm": 510, "reflectance_percent": 48}, "interband_ε2": {"0.5 eV": 48, "0.75 eV": 69, "1 eV": 54, "1.25 eV": 48, "1.5 eV": 26, "2 eV": 17, "3 eV": 18, "5 eV": 8.0}, "plasmonic_quality_−ε1/ε2_at_633_nm": 0.13, "colour_CIELAB": {"L*": 76, "a*": 3, "b*": 1, "C*": 3}, "sunlight_absorbed_by_an_opaque_piece_percent": 39, "daylight_through_a_10_nm_film_percent": 26, "width_of_hyperbolic_range_eV": 0.0, "absorption_of_a_small_sphere_in_water_um2_per_um3": {"400 to 700 nm": 14, "700 to 1350 nm": 4.2}, "mean_interband_ε2_from_800_to_2500_nm": 52}, "structure": {"cell": {"a": 7.489, "c": 3.259}, "sites": [["Sc", "3f", 0.4069, 0, 0], ["Ir", "2d", "1/3", "2/3", 0.5], ["Sn", "3g", 0.75, 0, 0.5]], "relaxed_in": "r²SCAN", "starting_structure": "a calculated one from the Alexandria database"}, "ground_state": {"method": "r²SCAN", "program": "dft", "energy_above_hull_meV_per_atom": 17, "magnetic_order": "none"}, "notes_on_the_results": {"notes": ["The free electrons' plasma energy is 3.99 eV (3.3 across c and 5.1 along c). The plasmon is given for light polarised along c, where the crystal conducts best. That polarisation's ε₁ first rises through zero at 2.25 eV, but with an ε₂ of 14 that is too damped to count as a plasmon. The lowest zero that is sharp, or has little loss, is the plasmon at 15.14 eV.", "Up to 8 eV, the mean ε₂ of the transitions between bands has a local peak of 69 at 0.8 eV. For light polarised along c, the ε₂ of the transitions between bands is already over 1 at 0.3 eV, the lowest energy that is looked at, so no onset is given. A clear window, in which it stays under 1 just above the plasmon, is looked for only where the plasmon lies under 5 eV.", "At 633 nm, depending on the polarisation, it reflects 54% across c and 57% along c, a contrast of 3 points.", "The absorption of a small sphere of it in water has no strong, clear peak between 0.5 and 5 eV, but rises to 66 μm² per μm³ by 5 eV. The sphere's plasmon needs ε₁ near −3.5 and a small ε₂.", "From 0.39 eV to 0.86 eV, ε₁ is negative for one polarisation and positive for another, and that is the widest of several such stretches. But to count as hyperbolic it has to be larger in size than ε₂ in both, and no such range is 0.05 eV wide. Within that stretch it comes nearest at 0.52 eV, where ε is 33 + 61i across c and −39 + 61i along c."]}, "run_times": {"this_property": ["r²SCAN single point with independent-particle optics (8 atoms, 468 k-points, 128 bands, k·p interpolation between the k-points): 84 s on 4 vCPUs (AMD EPYC)."]}}